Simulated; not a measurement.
{"film": "amorphous In–Zn oxide (In:Zn = 2:1)", "defect": "one added H", "method": "Plane-wave PAW DFT in VASP 6.6.1, with the potentials In_d, Ga_d_GW, Zn, O and H, at 450 eV, in a periodic amorphous cell of about 72 metal atoms, made self-consistent at the one k-point (¼, ¼, ¼). Each run begins with a rough one in PBEsol, which in a charged cell gives a BRMIX warning, as it starts from neutral atoms. Every run is a single point at a structure that r²SCAN relaxed in our DFT code, in a cell that a learned potential had quenched. A defect's structure is a minimum from a search about one site. It needn't be the lowest there, nor its charge the stable one. The cell has one defect for about 100 O, and a uniform background cancels any charge. Its O are matched to the perfect film's by the least movement, which also names any vacant site, and a distance from the defect is from the nearest of that site and its H. r²SCAN and LAK are meta-GGAs, and HSE06 is a screened hybrid. A shift is a core electron's binding energy, as XPS sees it, less its element's mean in the perfect cell. An initial-state shift has no hole, and is that of the depth of r²SCAN's 1s level, for the metals too. A shift with the hole comes from the cost in total energy of taking an electron from one atom's O 1s, In 3d, Ga 2p or Zn 2p shell and out of the cell, while the valence electrons relax, without spin, and the atoms and the other core electrons are held. That cost less the 1s level's depth is set against its mean over eight O, or two atoms of that metal, drawn at random from the perfect cell, and the difference is added to the initial-state shift. A defect's cell is aligned with the perfect one on the levels of the half of the atoms that lie furthest from the defect. The atoms described are any hydroxyl's O, the nearest metal to any H on metal and, where electrons are trapped, the nearby metal or pair of metals whose spheres gain most s electrons in r²SCAN. Beside an H, those must also match the metals that hold the electrons in our DFT code. If that leaves no O or no metal, the most changed one is added, which is that within 4 Å whose 1s level the defect moves most, up or down. In, Ga and Zn count as bonded to O within 2.65, 2.35 and 2.5 Å, and to H within 2.45, 2.2 and 2.25, and H to O within 1.3.", "film's_making": "The film is modelled by 8 cubic, periodic and stoichiometric cells of 168 atoms, with no surface and no hydrogen of their own. A learned potential cooled each from a melt, at 30 K/ps from 1,900 to 700 K, at no pressure. Most compositions were cooled more slowly, but those like this one then tend to crystallise. r²SCAN relaxed the cells to zero pressure, though a cube keeps a shear stress of about 1 GPa, and aged them: it put a vacancy (neutral, and +2) or a proton at each O, or a hydride beside each metal atom, relaxed, undid that and relaxed again, and kept any form that was over 0.04 eV lower with no O–O or metal–metal bond. A wider search can still find lower ones. A sputtered or ALD film isn't made so, and its structure may differ.", "known_errors": "An initial-state shift can have the wrong sign beside a defect: in our first 450 or so defects, r²SCAN's hole added 0.4 to 1.0 eV at a hydroxyl, and took 0.3 to 1.0 eV from a metal with trapped electrons, 0.2 ± 0.1 from a hydride's metal and 0.1 ± 0.2 from an O beside a vacancy. Beside a charged defect that was alone, with no free carriers, the shifts would be roughly 0.2 eV higher for each positive charge and lower for each negative one, which can be 100% of them, and that isn't added. The few drawn atoms leave the zero of the shifts with a hole unsure by about 0.04 eV, or 8% of a shift of 0.5 eV. In five defects' cells, a cutoff of 600 eV or four k-points moved r²SCAN's shifts by at most 0.01 eV, or 2% of their mean size. Between gases, such shifts were within about 5% of those of PySCF with all electrons, though each metal had only two or three gases. No larger cell was tried, and no second code has repeated a film.", "lab_check": "Against hydroxyls' measured O 1s shifts in eight crystalline hydroxides and oxyhydroxides, r²SCAN's were 14% (0.16 eV) off on average, mostly too small, which passes our bar of 25%. LAK's and HSE06's were 12% off. In amorphous InGaZnO₄, ZnGa₂O₄ and ZnAl₂O₄, seven separations of O 1s from a metal's line, less the same in that metal's own oxide, were 92% (0.23 eV) off in r²SCAN, which misses that bar, though the sources themselves scatter by 0.1 to 0.3 eV. The shifts of metal–metal bonds in GaSe and InSe had the right sign and were 33% too small, but are too few for a test. No shift at a vacancy or a hydride was checked.", "series": "XPS shifts: added H atoms in amorphous In–Zn oxide (In:Zn = 2:1)", "cell": {"name": "cell 4, site 160", "atoms_with_no_defect": "In48 Zn24 O96", "side_Å": 13.02, "film's_density_g/cm³": 6.48}, "charge": "−1", "hydrogen_is": "H on metal", "atoms_within_4_Å_of_the_defect_or_described_below,_by_their_numbers_in_this_cell,_xyz_in_Å": "H 168: 0.00 0.00 0.00; In 6: -1.56 -0.93 -0.81; In 35: 1.69 0.36 1.13; O 73: -2.26 0.88 0.89; O 102: 2.41 0.56 -0.88; O 166: 0.02 -1.74 -2.02; O 77: 0.08 0.98 2.51; In 43: -1.39 -0.57 2.42; O 92: -1.75 -2.02 0.99; In 47: -0.81 2.55 1.25; Zn 51: 1.32 2.42 -1.10; In 21: 1.48 -0.25 -2.65; O 160: 1.29 2.68 0.81; O 101: 1.66 -1.53 2.11; O 81: -2.37 0.65 -2.26; O 165: 0.79 1.84 -2.78; O 94: -1.31 3.10 -0.74; Zn 71: 0.92 -3.17 1.39; Zn 60: -1.05 1.33 -3.43", "about_this_form": ["This form came from a search for H on metal, which usually isn't the lowest at this charge: in r²SCAN a hydroxyl beside a metal–metal bond is often lower.", "The film doesn't go back once this defect is undone, so its changes include a lasting rearrangement."], "atoms": [{"line": "O 1s of atom 92", "is": "the most changed O within 4 Å", "neighbours_(and_how_many_O_each_metal_has)": "In at 2.06 Å (5 O), In at 2.12 Å (5 O), In at 2.20 Å (6 O)", "from_the_defect_Å": 2.85, "in_the_perfect_film": "In at 2.07 Å (5 O), Zn at 2.10 Å (5 O), In at 2.10 Å (5 O)", "moved_from_there_Å": 0.62, "initial-state_shift_in_r²SCAN_eV": -0.37, "of_which_the_change_from_the_perfect_film_eV": -0.32, "shift_with_the_hole_eV": {"r²SCAN": -0.43, "LAK": -0.43, "HSE06": -0.44}}, {"line": "In 3d of atom 6", "is": "the nearest metal to an H on metal", "neighbours": "O at 2.10, 2.12, 2.15, 2.29 and 2.58 Å; H at 1.99 Å; nearest metal In at 3.25 Å", "from_the_defect_Å": 1.99, "in_the_perfect_film": "O at 2.05, 2.10, 2.11, 2.21 and 2.28 Å; nearest metal Zn at 3.27 Å", "moved_from_there_Å": 0.26, "initial-state_shift_in_r²SCAN_eV": 0.16, "of_which_the_change_from_the_perfect_film_eV": 0.23, "shift_with_the_hole_eV": {"r²SCAN": -0.08, "LAK": -0.09, "HSE06": -0.05}}], "other_atoms_within_4_Å": {"columns": "the atom (and its neighbours), its distance from the defect in Å, its initial-state shift in r²SCAN, and the change in that from the perfect film, in eV", "rows": ["In 35 (5 O and 1 H, was 5 O) 2.06 0.45 0.35", "O 73 (In5, was In4) 2.58 0.31 0.15", "O 102 (In2Zn2) 2.63 0.19 0.07", "O 166 (In3Zn, was In2Zn) 2.67 -0.18 -0.01", "O 77 (In3Zn, was In3) 2.70 0.39 0.22", "In 43 (5 O) 2.85 0.14 0.04", "In 47 (5 O) 2.95 0.31 -0.11", "Zn 51 (4 O, was 5 O) 2.96 0.17 0.20", "In 21 (6 O) 3.05 0.24 0.15", "O 160 (In3Zn, was In4Zn) 3.09 0.17 0.08", "O 101 (In2Zn2) 3.09 0.29 0.14", "O 81 (In2Zn2) 3.34 0.35 0.05", "O 165 (InZn3) 3.43 0.01 0.11", "O 94 (In2Zn, was In2Zn2) 3.45 -0.14 -0.28", "Zn 71 (4 O, was 5 O) 3.58 0.27 0.29", "Zn 60 (4 O) 3.83 -0.04 -0.02"]}, "initial-state_shifts_in_r²SCAN_of_the_cell's_96_O": {"mean_change_from_the_perfect_film_of_the_10_within_4_Å_eV": 0.02, "greatest_eV": {"here": 0.65, "at_the_same_sites_in_the_perfect_film": 0.6}, "number_over_+0.8_eV": {"here": 0, "at_the_same_sites_in_the_perfect_film": 0}}, "rough_addition_to_the_shifts_beside_the_defect_if_it_were_alone,_with_no_background_or_free_carriers,_as_a_point_charge_in_the_film's_calculated_static_permittivity_eV": -0.18, "mean_seconds_for_one_hole_on_16_vCPUs,_with_the_last_two_starting_from_r²SCAN's_orbitals": {"the start in PBEsol": 194, "r²SCAN": 342, "LAK": 472, "HSE06": 2230}, "run_times": ["r²SCAN ground state, with core levels and field gradients, in VASP, 2 runs (168 to 169 atoms): 707 to 718 s each on 16 vCPUs (AMD EPYC).", "single points with a core hole in r²SCAN, then LAK, then HSE06, in VASP, 2 runs (169 atoms): 3,083 to 3,398 s each on 16 vCPUs (Intel Xeon).", "LAK ground state, with core levels and field gradients, in VASP (169 atoms): 617 s on 16 vCPUs (AMD EPYC).", "HSE06 ground state, with core levels and field gradients, in VASP (169 atoms): 2,284 s on 16 vCPUs (Intel Xeon)."]}